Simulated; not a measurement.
{"formula": "Mn3Co", "space_group": "P-1", "property": "magnetic moments under pressure", "method": {"name": "r²SCAN, from cells of slightly less and more volume with the shape and atoms relaxed, at 0 K", "program": "dft", "known_error": "In our tests of r²SCAN on three strongly magnetic metals, the net moment's fall with pressure was within 12% of the measured one in two of them, but three times too small in YFe₂, and in 29 crystals whose d ln m/d ln V was 1 or more, another meta-GGA found no magnetic order in half, and typically differed by a factor of two in the rest."}, "notes": ["r²SCAN can give V, Cr or Mn moments that are too large, or that the real metal lacks, and may then make it far too soft. In one test, on ten metals in which a third or more of the atoms were of those elements and had at least 1 μB, three bulk moduli were 24 to 43% below the measured ones, and the rest within 18%.", "The remaining notes are on the crystal's structure and ground state.", "r²SCAN puts the magnetic metals Cr, Fe and Co too low in energy beside many of their compounds, so one that has been made can seem unstable, most of all where that element is among its competing phases.", "r²SCAN can give a metal moments that are too large, or that the real one lacks, and can choose the wrong order.", "r²SCAN's large moments on Mn made several metals' volumes over 5% too large in our tests."], "caution": "The crystal's structure or ground state is in some doubt; see the notes after the results.", "structure": {"cell": {"a": 5.133, "b": 5.135, "c": 6.533, "alpha": 100.81, "beta": 93.08, "gamma": 111.86}, "sites": [["Mn", "1a", 0, 0, 0], ["Mn", "1c", 0, 0.5, 0], ["Mn", "1d", 0.5, 0, 0], ["Mn", "2i", 0.1632, 0.1756, 0.6665], ["Mn", "2i", 0.3392, 0.8253, 0.3345], ["Mn", "2i", 0.3423, 0.332, 0.33], ["Co", "1e", 0.5, 0.5, 0], ["Co", "2i", 0.1626, 0.6703, 0.6675]], "relaxed_in": "r²SCAN", "starting_structure": "a calculated one from the Open Quantum Materials Database"}, "values": {"log_moment_slope_with_log_volume": 0.75, "hydrostatic_bulk_modulus_GPa": 104}, "ground_state": {"method": "r²SCAN", "program": "dft", "energy_above_hull_meV_per_atom": 96, "magnetic_order": "antiferromagnetic"}, "notes_on_the_results": {"notes": ["With 2% less and more volume (steps of 0.02 in ln V), and the shape and atoms relaxed, in the same magnetic order, the pressure changes by +2.16 and −2.00 GPa, which is a bulk modulus of 104 GPa. Each 1% of volume changes a by 0.33%, b by 0.32% and c by 0.30%, and the angles too.", "The integral of the spin density's size, which is 3.17 μB per atom, changes by −1.52% when squeezed and by +1.46% when stretched, so d ln m/d ln V is 0.75.", "The remaining notes are on the crystal's structure and ground state.", "The crystal's relaxation moved far from the starting structure.", "The crystal's relaxation began in space group P1 with 12 atoms in the primitive cell, and ended within 0.03 Å of the higher symmetry of space group P-1.", "Another structure of this formula, one from the Materials Project in space group Cmcm, lies 32 meV per atom below the crystal."]}, "run_times": {"this_property": ["r²SCAN relaxation in a fixed cell, 11 runs (24 atoms, 300 k-points, spin-polarised): from 84 s to 4.9 min (both of those: 3 steps) on 16 vCPUs, summing to 37 min."]}}